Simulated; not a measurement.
{"formula": "Sm3CuSnS7", "space_group": "P6_3", "property": "band gap", "method": {"name": "HSE06, without phonons or spin–orbit coupling, but for the values that name the coupling", "program": "our DFT code", "known_error": "In our tests on 80 compounds of Cu or Ag, HSE06 missed the measured gap by 0.35 eV on average, and was usually too narrow."}, "notes": ["HSE06's band edges were sought on its k-mesh, at points where the ground state's bands lie at or near their edges, and where its own levels pointed to a narrower gap. So a place that symmetry doesn't fix is usually taken from those bands, and is only rough.", "Real 4f levels can lie within the gap, and absorb light below it.", "Coordinates of k are in the reciprocal axes of the conventional cell.", "The remaining notes are on the crystal's structure and ground state.", "Sm is calculated as trivalent, with its 4f electrons held in the core, so their moment and levels are left out. Its PAW file is pslibrary's, regenerated with an added f projector that was set by agreement with VASP.", "Sm's empty 4f level may really lie below the conduction band, and narrow the gap.", "The ground state's values with spin–orbit coupling are our DFT code's without it, plus the changes that VASP finds in r²SCAN, since our DFT code can't add it with our PAW files that hold 4f electrons in the core."], "structure": {"cell": {"a": 9.921, "c": 6.256}, "sites": [["Sm", "6c", 0.1484, 0.3596, 0], ["Cu", "2a", 0, 0, 0.0981], ["Sn", "2b", "1/3", "2/3", 0.4317], ["S", "2b", "1/3", "2/3", 0.8114], ["S", "6c", 0.0851, 0.5645, 0.2585], ["S", "6c", 0.1103, 0.2574, 0.5715]], "relaxed_in": "r²SCAN", "starting_structure": "a calculated one from the Materials Project"}, "values": {"band_gap_eV": 2.66, "gap_type": "direct", "valence_top_at": "near k = (0, 0, 0.35)", "conduction_bottom_at": "near k = (0, 0, 0.35)", "least_direct_gap_eV": 2.66, "band_gap_with_spin_orbit_eV": 2.64, "least_direct_gap_with_spin_orbit_eV": 2.64}, "ground_state": {"method": "r²SCAN", "program": "our DFT code", "energy_above_hull_meV_per_atom": 0, "band_gap_eV": 1.95, "band_gap_with_spin_orbit_eV": 1.93, "magnetic_order_without_4f_moments": "none"}, "notes_on_the_results": {"notes": ["The gap with spin–orbit coupling is HSE06's, less the 0.02 eV that the coupling takes from the gap in VASP's r²SCAN on this structure. That is only an estimate. The least direct gap with it is estimated in the same way. The coupling can't be added in our DFT code, since our PAW files with 4f electrons in the core are only scalar-relativistic."]}, "run_times": {"this_property": ["Our DFT code, HSE06 single point with band energies (24 atoms, 36 k-points, bands at 3 k-points): 2.9 min on 32 vCPUs (AMD EPYC)."]}}